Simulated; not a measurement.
{"subject": "A step of wet etching: the Hf–O bond of Hf(OH)₃–OHf(OH)₃, attacked in water by Cl⁻, with 3 further water molecules", "context": "The cluster is a free molecule that stands for one site of HfO₂, with no lattice to hold it. A metal starts with at most four neighbours here, fewer than it has in many solids, and so may react far more easily than its film. Its levels include its uptake of water, which is taken to be fast, so they aren't like for like with a nonmetal's. It can take up only the case's own few waters, which it shares with any second metal, so it may still have too few. The etchant is met in chloride baths. Clusters and etchants are crossed systematically, so this needn't be a workable etch, and one step's rate isn't a film's etch rate.", "cluster_smiles": "[OH][Hf]([OH])([OH])[O:2][Hf:1]([OH])([OH])[OH]", "etchant_smiles": "[Cl-:3]", "numbered_atoms": "1 is the centre, 2 leaves it, and 3 or an atom like it attacks. Protons on N, O, S and halogens are free to move, so the names are of the starting forms.", "total_charge": -1, "method": {"search": "A learned potential (OrbMol-v2), with a correction for the solvent that we fitted to DFT, searched at random for the complexes, intermediates and saddles, with protons passing directly or by way of the other molecules. It kept only paths on which the named etchant breaks the named bond, though a water may bind the centre too, and which leave the cluster's other bonds whole. So an attack by another of the molecules, on another bond or on a capping group may be faster. It also left out structures with a further bridge to a metal, which can be much lower. Most of that search ran on a quicker network that we taught to copy the potential, which then refined the lowest. A second search tried more of the waters on each metal, and other ways of sharing them and their protons, at the minima and saddles of the likelier paths, and a third did so again at those that then seemed to decide the barrier. DFT converged those that seemed clearly lower, and ωB97M-V chose among them. B3LYP-D4 binds each of a metal's ligands about 10 kJ/mol more weakly than ωB97M-V. That, and its liking for H₃O⁺, were then allowed for in choosing those forms, the paths and the side wells. All structures are closed shells, so no path by way of radicals, or of the solid's own electrons and holes, was searched.", "structures_and_vibrations": "B3LYP-D4 in PySCF, in a C-PCM continuum of water with SMD's radii (but at least 2 Å for metals), then converged the lowest candidates, followed each saddle downhill to both its ends by relaxations in short steps, and gave the vibrations, by differences of its forces. Its basis is def2-SVP on H to F, and def2-TZVP on heavier atoms without the main groups' f functions, with diffuse functions on N, chalcogens and halogens. Every structure, vibration and energy here is from DFT or beyond. ", "energies": "Final energies are single points by PySCF, in the def2-TZVPD basis with density fitting, in SMD's continuum of water at 25 °C, with SMD18's radii for Br and I and at least 2 Å for each metal. Elements past Kr have def2's scalar-relativistic core potentials, and there is no other relativity, no spin–orbit coupling and no counterpoise correction. The second continuum is C-PCM, with 1.2 times the van der Waals radii (1.32 Å for H, and at least 2.4 Å for metals) and no surface tensions. The values in a vacuum are on the same structures. There most ions with two or more negative charges don't bind their last electrons, which only the basis holds in. CCSD(T) is a composite estimate of its basis limit in a vacuum, with ωB97M-V's solvation energy added: Hartree–Fock in quadruple zeta, MP2's correlation extrapolated from triple and quadruple zeta (both by PySCF), and Psi4's DLPNO-CCSD(T) less its local MP2 in triple zeta, with its normal cut-offs, but for a tight one on pairs and looser ones on triples. The bases are jun-cc-pV(n+d)Z for H, B to F and Al to Cl, cc-pwCVnZ for the d block, and aug-cc-pwCVnZ less its highest diffuse shell for the heavier p block, with core potentials from Cu on. The d block's outer cores and the heavier p block's d shells are correlated, and other cores are frozen. On 14 small reactions of ours, the local approximation was 0.014 eV (0.6% of their mean size) from canonical CCSD(T) on average, and at most 0.04 eV (3%), and bound every complex a little too weakly.", "charges_and_bond_orders": "Charges, Wiberg's bond orders (both in intrinsic atomic orbitals) and frontier levels are ωB97M-V's in SMD. Atoms are numbered by their lines in that point's own structure, and angles are in degrees.", "free_energies": "A free energy adds to each method's energy the zero-point and thermal terms of a rigid rotor and harmonic oscillator, with Grimme's free-rotor entropy for soft modes, at 1 mol/L. Each state is the lowest arrangement that was found for it, with no symmetry number or entropy of conformers, so values are for one bond. Changes of conformer and of hydrogen bonds, the moves of protons away from an intermediate's centre or within the reactants' and products' complexes, and a metal's uptake of water are all taken to be fast.", "barriers_and_rates": "The barrier is the largest rise in free energy along the path, from the separate reactants, their complex, or any intermediate that is reached before that rise's top. B3LYP-D4, with estimated thermal terms, judges which minima off the path are so reached. But where such a minimum seemed deep enough to raise the barrier, and its way in lay within about 30 kJ/mol of that top, ωB97M-V at 25 °C settles it for all methods. Every method's barrier is along the path that is lowest by ωB97M-V, which needn't be its own lowest. Rates are Eyring's, with no tunnelling or recrossing. The continuum is that of pure water at 25 °C at every temperature, which is a rough stand-in for a hot or concentrated bath, and its own entropy is counted in the energy. Bringing molecules together costs a gas's entropy here, so a barrier from the separate reactants probably grows too fast with temperature, by roughly 15 kJ/mol in 100 K, and these rates give no reliable activation energy."}, "known_errors": "These calculations missed their check against measurements, in every method. On 31 measured rates of molecules in water, ωB97M-V's barriers are 13 kJ/mol (17%) off on average, which is over a hundredfold in rate. It orders 49 of 53 clearly different pairs of molecules' rates rightly, but its differences are about as far off as the measured ones are large. Against 19 etch rates of Si, Ge and their compounds, each taken as one site's barrier, it's 27 kJ/mol (30%) off, and orders only 16 of 21 clear pairs rightly, so it doesn't predict selectivities. Its 22 activation energies are 30 kJ/mol (51%) too low on average. No molecule tested an oxidation, fluoride's attack on Si, or any bond of Si or Ge but Si–O, and nothing tested HfO₂, ZrO₂, a low-k film or any III–V compound but AlN. For metals, ωB97M-V's barriers are 15 kJ/mol (29%) too low on average for eight exchanges on dissolved Al and Ga. Against nine etch rates of metals' oxides they are 44 (54%) too low, and order only 8 of 14 clear pairs rightly. In our own tests, three new searches in place of the one, with an earlier and less thorough way of following them up, moved 102 barriers by 4 kJ/mol (6%) on average, 13 of them by over 10, and by at most 26. Converging and vibrating the structures again in a triple-zeta basis on every atom moved 21 smaller cases' barriers by 1.2 kJ/mol (1.4%) on average, and by at most 4. The forces leave out the grid's response. Adding it, on a finer grid, moved 34 structures' free energies by 0.3 kJ/mol on average (0.4% of a typical barrier), and by at most 3.", "separate_reactants": {"about": "The zero of every level is the cluster alone at 1 mol/L, and the etchant together with its waters at 1 mol/L, each in the continuum. Its metal has taken up no more water there, so the other levels include any that it then binds. The etchant's waters are arranged as in a further search, for forms with fewer hydrogen bonds, whose softer vibrations lower the free energy. ", "cluster": {"centre": "Hf6", "centre's_charge": 1.86, "centre's_neighbours": [{"atoms": "Hf6–O5", "group": "O(Hf), which leaves", "length_ang": 1.968, "bond_order": 0.92, "charge": -0.86, "hydrogen_bonds_accepted": 0}, {"atoms": "Hf6–O7", "group": "OH", "length_ang": 1.984, "bond_order": 0.88, "charge": -0.87, "hydrogen_bonds_accepted": 0, "angle_from_the_leaving_atom": 113}, {"atoms": "Hf6–O8", "group": "OH", "length_ang": 2.009, "bond_order": 0.8, "charge": -0.87, "hydrogen_bonds_accepted": 1, "angle_from_the_leaving_atom": 103}, {"atoms": "Hf6–O9", "group": "OH", "length_ang": 1.998, "bond_order": 0.85, "charge": -0.88, "hydrogen_bonds_accepted": 0, "angle_from_the_leaving_atom": 109}], "highest_filled_eV": -10.87, "lowest_empty_eV": 0.514}, "etchant_with_its_waters": {"molecules": "Cl⁻ + 3 H₂O", "highest_filled_eV": -9.739, "imaginary_modes_counted_as_real_per_cm": ["16i"]}}, "mechanism": "binding first: the metal takes a new group, beside its waters or in place of one, and the bond breaks afterwards", "lowest_path_found": [{"point": "the reactants' complex", "molecules": "Hf₂H₁₂O₁₀ + Cl⁻", "free_energy_at_25_C_kJ_per_mol": {"ωB97M-V": -75.0, "PBE0-D3(BJ)": -53.4, "r²SCAN-D4": -71.1, "LC-ωPBE-D3(BJ)": -68.6, "ωB97M-V in C-PCM": -126.6}, "energy_without_thermal_terms_by_ωB97M-V_kJ_per_mol": -165.5, "centre": "Hf6", "centre's_charge": 1.72, "centre's_neighbours": [{"atoms": "Hf6–O5", "group": "OH(Hf), which leaves", "length_ang": 2.174, "bond_order": 0.47, "charge": -0.82, "hydrogen_bonds_accepted": 0}, {"atoms": "Hf6–O7", "group": "OH", "length_ang": 2.013, "bond_order": 0.84, "charge": -0.87, "hydrogen_bonds_accepted": 0, "angle_from_the_leaving_atom": 94}, {"atoms": "Hf6–O8", "group": "OH", "length_ang": 2.031, "bond_order": 0.79, "charge": -0.9, "hydrogen_bonds_accepted": 0, "angle_from_the_leaving_atom": 158}, {"atoms": "Hf6–O9", "group": "OH", "length_ang": 2.011, "bond_order": 0.84, "charge": -0.87, "hydrogen_bonds_accepted": 0, "angle_from_the_leaving_atom": 95}, {"atoms": "Hf6–O11", "group": "OH₂", "length_ang": 2.295, "bond_order": 0.34, "charge": -0.73, "hydrogen_bonds_accepted": 0, "angle_from_the_leaving_atom": 81}, {"atoms": "Hf6–O13", "group": "OH₂", "length_ang": 2.287, "bond_order": 0.34, "charge": -0.74, "hydrogen_bonds_accepted": 0, "angle_from_the_leaving_atom": 81}]}, {"point": "saddle 1", "what": "Between the two ends of its descents, Hf6–Cl10 forms.", "unstable_mode_per_cm": "50i", "that_mode_mostly_changes": ["Hf6–Cl10"], "free_energy_at_25_C_kJ_per_mol": {"ωB97M-V": -51.1, "PBE0-D3(BJ)": -26.0, "r²SCAN-D4": -45.9, "LC-ωPBE-D3(BJ)": -43.3, "ωB97M-V in C-PCM": -105.6}, "energy_without_thermal_terms_by_ωB97M-V_kJ_per_mol": -142.4, "centre": "Hf6", "centre's_charge": 1.74, "centre's_neighbours": [{"atoms": "Hf6–O5", "group": "OH(Hf), which leaves", "length_ang": 2.2, "bond_order": 0.44, "charge": -0.83, "hydrogen_bonds_accepted": 0}, {"atoms": "Hf6–O7", "group": "OH", "length_ang": 2.029, "bond_order": 0.74, "charge": -0.83, "hydrogen_bonds_accepted": 1, "angle_from_the_leaving_atom": 87}, {"atoms": "Hf6–O8", "group": "OH", "length_ang": 2.028, "bond_order": 0.82, "charge": -0.88, "hydrogen_bonds_accepted": 0, "angle_from_the_leaving_atom": 170}, {"atoms": "Hf6–O9", "group": "OH", "length_ang": 2.086, "bond_order": 0.63, "charge": -0.86, "hydrogen_bonds_accepted": 1, "angle_from_the_leaving_atom": 81}, {"atoms": "Hf6–Cl10", "group": "Cl", "length_ang": 3.34, "bond_order": 0.16, "charge": -0.81, "hydrogen_bonds_accepted": 1, "angle_from_the_leaving_atom": 65}, {"atoms": "Hf6–O13", "group": "OH", "length_ang": 2.03, "bond_order": 0.79, "charge": -0.91, "hydrogen_bonds_accepted": 0, "angle_from_the_leaving_atom": 93}]}, {"point": "intermediate 1", "what": "an intermediate with the bond whole, and a new group other than water on the metal", "molecules": "Hf₂H₁₂O₁₀Cl⁻", "free_energy_at_25_C_kJ_per_mol": {"ωB97M-V": -95.1, "PBE0-D3(BJ)": -67.3, "r²SCAN-D4": -89.0, "LC-ωPBE-D3(BJ)": -91.3, "ωB97M-V in C-PCM": -153.7}, "energy_without_thermal_terms_by_ωB97M-V_kJ_per_mol": -178.3, "centre": "Hf6", "centre's_charge": 1.61, "centre's_neighbours": [{"atoms": "Hf6–O5", "group": "OH(Hf), which leaves", "length_ang": 2.178, "bond_order": 0.47, "charge": -0.82, "hydrogen_bonds_accepted": 0}, {"atoms": "Hf6–O7", "group": "OH", "length_ang": 2.013, "bond_order": 0.84, "charge": -0.87, "hydrogen_bonds_accepted": 0, "angle_from_the_leaving_atom": 93}, {"atoms": "Hf6–O8", "group": "OH", "length_ang": 2.01, "bond_order": 0.86, "charge": -0.86, "hydrogen_bonds_accepted": 0, "angle_from_the_leaving_atom": 172}, {"atoms": "Hf6–O9", "group": "OH", "length_ang": 2.073, "bond_order": 0.64, "charge": -0.84, "hydrogen_bonds_accepted": 1, "angle_from_the_leaving_atom": 84}, {"atoms": "Hf6–Cl10", "group": "Cl", "length_ang": 2.586, "bond_order": 0.59, "charge": -0.61, "hydrogen_bonds_accepted": 0, "angle_from_the_leaving_atom": 86}, {"atoms": "Hf6–O13", "group": "OH₂", "length_ang": 2.276, "bond_order": 0.35, "charge": -0.75, "hydrogen_bonds_accepted": 0, "angle_from_the_leaving_atom": 83}]}, {"point": "saddle 2", "what": "Between the two ends of its descents, Hf6–O5 breaks.", "unstable_mode_per_cm": "81i", "that_mode_mostly_changes": ["O5–Hf6"], "free_energy_at_25_C_kJ_per_mol": {"ωB97M-V": -31.0, "PBE0-D3(BJ)": -10.9, "r²SCAN-D4": -31.5, "LC-ωPBE-D3(BJ)": -26.6, "ωB97M-V in C-PCM": -81.4}, "energy_without_thermal_terms_by_ωB97M-V_kJ_per_mol": -122.1, "centre": "Hf6", "centre's_charge": 1.68, "centre's_neighbours": [{"atoms": "Hf6–O5", "group": "OH(Hf), which leaves", "length_ang": 3.177, "bond_order": 0.06, "charge": -0.88, "hydrogen_bonds_accepted": 1}, {"atoms": "Hf6–O7", "group": "OH", "length_ang": 2.067, "bond_order": 0.66, "charge": -0.85, "hydrogen_bonds_accepted": 1, "angle_from_the_leaving_atom": 86}, {"atoms": "Hf6–O8", "group": "OH", "length_ang": 2.008, "bond_order": 0.83, "charge": -0.91, "hydrogen_bonds_accepted": 0, "angle_from_the_leaving_atom": 59}, {"atoms": "Hf6–O9", "group": "OH", "length_ang": 2.003, "bond_order": 0.87, "charge": -0.86, "hydrogen_bonds_accepted": 0, "angle_from_the_leaving_atom": 169}, {"atoms": "Hf6–Cl10", "group": "Cl", "length_ang": 2.569, "bond_order": 0.62, "charge": -0.59, "hydrogen_bonds_accepted": 0, "angle_from_the_leaving_atom": 89}, {"atoms": "Hf6–O13", "group": "OH", "length_ang": 2.084, "bond_order": 0.63, "charge": -0.87, "hydrogen_bonds_accepted": 1, "angle_from_the_leaving_atom": 74}]}, {"point": "the products' complex", "molecules": "HfH₇O₅Cl + HfH₅O₅⁻", "free_energy_at_25_C_kJ_per_mol": {"ωB97M-V": -39.4, "PBE0-D3(BJ)": -21.2, "r²SCAN-D4": -39.5, "LC-ωPBE-D3(BJ)": -36.4, "ωB97M-V in C-PCM": -95.6}, "energy_without_thermal_terms_by_ωB97M-V_kJ_per_mol": -122.7, "centre": "Hf6", "centre's_charge": 1.59, "centre's_neighbours": [{"atoms": "Hf6–O5", "group": "OH(Hf), which leaves", "length_ang": 4.114, "bond_order": 0, "charge": -0.86, "hydrogen_bonds_accepted": 1}, {"atoms": "Hf6–O7", "group": "OH", "length_ang": 2.028, "bond_order": 0.8, "charge": -0.89, "hydrogen_bonds_accepted": 0}, {"atoms": "Hf6–O8", "group": "OH", "length_ang": 2.014, "bond_order": 0.84, "charge": -0.87, "hydrogen_bonds_accepted": 0}, {"atoms": "Hf6–O9", "group": "OH", "length_ang": 1.98, "bond_order": 0.89, "charge": -0.86, "hydrogen_bonds_accepted": 0}, {"atoms": "Hf6–Cl10", "group": "Cl", "length_ang": 2.601, "bond_order": 0.56, "charge": -0.62, "hydrogen_bonds_accepted": 0}, {"atoms": "Hf6–O11", "group": "OH₂", "length_ang": 2.27, "bond_order": 0.35, "charge": -0.74, "hydrogen_bonds_accepted": 0}, {"atoms": "Hf6–O13", "group": "OH₂", "length_ang": 2.274, "bond_order": 0.35, "charge": -0.73, "hydrogen_bonds_accepted": 0}]}], "barrier": {"at_25_C_kJ_per_mol": {"ωB97M-V": 64.1, "PBE0-D3(BJ)": 56.5, "r²SCAN-D4": 57.5, "LC-ωPBE-D3(BJ)": 64.7, "ωB97M-V in C-PCM": 72.2}, "range_over_the_methods_kJ_per_mol": 15.7, "that_range_as_percent_of_ωB97M-V's_barrier": 24, "by_ωB97M-V_it_runs": "from intermediate 1 to saddle 2", "its_parts_by_ωB97M-V_kJ_per_mol": {"energy_in_a_vacuum": 61.3, "the_continuum": -5.0, "zero_point_energy": 4.2, "thermal_enthalpy": -4.2, "minus_T_times_entropy": 7.9}, "the_same_rise_by_the_structures'_B3LYP-D4_kJ_per_mol": 51.9}, "rates": [{"celsius": 25, "barrier_by_ωB97M-V_kJ_per_mol": 64.1, "log10_of_the_rate_per_second_with_1_mol_per_L_of_etchant": {"ωB97M-V": 1.6, "PBE0-D3(BJ)": 2.9, "r²SCAN-D4": 2.7, "LC-ωPBE-D3(BJ)": 1.5, "ωB97M-V in C-PCM": 0.1}}, {"celsius": 80, "barrier_by_ωB97M-V_kJ_per_mol": 65.3, "log10_of_the_rate_per_second_with_1_mol_per_L_of_etchant": {"ωB97M-V": 3.2, "PBE0-D3(BJ)": 4.3, "r²SCAN-D4": 4.2, "LC-ωPBE-D3(BJ)": 3.1, "ωB97M-V in C-PCM": 2.0}}], "net_reaction": {"about": "That bond's reaction with the neutral reagent, between separate molecules in the continuum with no explicit water, each at 1 mol/L but for water, which is pure. Against eight measured equilibria, ωB97M-V's net reactions are 28 kJ/mol (109%) too favourable for the four in which HF replaces a borate's OH, and 6 (47%) off on average for the rest.", "smiles": "Cl + [OH][Hf]([OH])([OH])[O][Hf]([OH])([OH])[OH] >> [OH][Hf]([OH])([OH])[Cl] + [OH][Hf]([OH])([OH])[OH]", "free_energy_at_25_C_kJ_per_mol": {"ωB97M-V": -36.9, "PBE0-D3(BJ)": -39.5, "r²SCAN-D4": -37.0, "LC-ωPBE-D3(BJ)": -36.1, "CCSD(T)": -29.2, "ωB97M-V in C-PCM": -39.4}, "energy_without_thermal_terms_by_ωB97M-V_kJ_per_mol": -23.2}, "other_saddles_or_held_points": {"about": "These are the structures' own B3LYP-D4 energies, with no thermal terms, above the reactants' complex. None is on the paths above.", "list": [{"between": ["the products' complex", "an intermediate with the bond whole, and a new group other than water on the metal"], "is_a_saddle": true, "energy_kJ_per_mol": 62.2, "changing_bonds_ang": ["Hf–O 2.39", "O–Hf 2.80"]}, {"between": ["intermediate 1", "an intermediate with the bond whole, and a new group other than water on the metal"], "is_a_saddle": true, "energy_kJ_per_mol": 74.4, "changing_bonds_ang": ["O–H 1.26", "O–H 1.44", "O–H 1.06", "O–H 1.17"]}]}, "starts_in_the_search": 10426, "series": ["M(OH)₃–OM(OH)₃, in which what changes is the element M", "Hf(OH)₃ bound to a metal through O, in which what changes is the group that leaves", "Hf(OH)₃–OHf(OH)₃ with each etchant"], "structures_ang": {"the separate cluster": ["O -1.800 1.002 2.934", "Hf -0.548 -0.175 1.911", "O -1.511 -1.560 0.855", "O 0.728 -0.978 3.224", "O 0.408 0.819 0.498", "Hf 0.603 0.547 -1.441", "O 2.437 0.015 -1.981", "O -0.698 -0.933 -1.832", "O 0.066 2.229 -2.377", "H -2.575 1.449 2.565", "H -1.360 -1.530 -0.115", "H 1.362 -1.684 3.034", "H 3.184 -0.222 -1.414", "H -0.691 -1.492 -2.621", "H 0.396 2.512 -3.241"], "the reactants' complex": ["O -0.316 -2.231 0.731", "Hf 1.297 -1.131 1.371", "O 1.375 -1.939 3.166", "O 0.961 0.789 2.020", "O 1.169 -0.235 -0.622", "Hf -0.279 0.883 -1.797", "O 1.030 2.317 -2.330", "O -2.035 1.806 -2.231", "O -0.053 -0.227 -3.459", "Cl -3.674 1.204 0.683", "O -0.619 1.883 0.240", "O 3.159 -1.667 0.777", "O -1.678 -0.662 -0.854", "H -0.804 -2.769 1.371", "H 1.415 -2.338 4.038", "H 0.777 0.942 2.958", "H 1.234 3.134 -1.856", "H -2.769 1.820 -1.594", "H -0.676 -0.858 -3.843", "H 2.004 -0.325 -1.108", "H -0.049 1.519 0.987", "H -1.557 1.801 0.536", "H 3.724 -2.167 1.383", "H -1.229 -1.313 -0.228", "H -2.407 -0.234 -0.341"], "saddle 1": ["O -0.796 1.917 -0.427", "Hf -0.887 0.141 -1.850", "O -2.882 -0.078 -1.662", "O -0.602 -1.437 -3.083", "O -0.571 -0.868 0.036", "Hf 0.755 -0.766 1.789", "O 2.307 -0.728 0.482", "O 1.785 -0.392 3.496", "O -0.050 1.155 1.897", "Cl -2.440 -1.478 2.450", "O 1.396 0.282 -1.742", "O -0.876 1.591 -3.262", "O 0.468 -2.718 2.266", "H -0.361 2.735 -0.711", "H -3.321 -0.625 -0.997", "H 0.266 -1.699 -3.419", "H 3.205 -0.488 0.751", "H 2.027 0.484 3.826", "H 0.195 1.766 2.605", "H -1.422 -1.163 0.426", "H 1.760 1.170 -1.878", "H 1.832 -0.083 -0.906", "H -0.863 2.546 -3.114", "H -0.486 1.710 0.526", "H -0.439 -2.975 2.501"], "intermediate 1": ["O 3.229 -0.839 -0.135", "Hf 1.530 -0.477 -1.219", "O 2.189 1.222 -2.117", "O 2.115 -1.755 -2.708", "O 0.636 0.794 0.358", "Hf -1.233 0.999 1.458", "O -0.293 1.362 3.200", "O -3.090 1.164 2.209", "O -1.196 -1.073 1.498", "Cl -1.168 3.475 0.713", "O 0.642 -2.156 0.083", "O -0.445 -0.526 -1.988", "O -2.148 0.702 -0.605", "H 3.376 -1.540 0.512", "H 1.974 2.106 -1.790", "H 1.542 -1.948 -3.462", "H 0.661 1.417 3.347", "H -3.979 1.139 1.834", "H -2.031 -1.559 1.555", "H 1.240 1.528 0.551", "H -0.116 -1.794 0.667", "H 1.270 -2.583 0.685", "H -0.801 -1.353 -2.341", "H -1.484 0.190 -1.226", "H -2.418 1.502 -1.081"], "saddle 2": ["O -0.123 -0.499 -1.792", "Hf 1.021 -1.776 -0.315", "O 0.068 -3.547 -0.639", "O 2.342 -2.454 1.068", "O -0.551 -1.183 0.912", "Hf -1.536 1.837 0.942", "O 0.325 2.315 0.180", "O -0.724 0.993 2.572", "O -2.099 3.720 1.324", "Cl -3.899 0.994 1.498", "O 1.930 0.280 0.191", "O 2.277 -1.956 -1.929", "O -1.940 1.120 -0.972", "H 0.313 -0.127 -2.572", "H 0.422 -4.182 -1.277", "H 3.053 -1.934 1.466", "H 0.374 2.727 -0.696", "H -0.511 0.067 2.320", "H -1.479 4.459 1.240", "H -1.462 -1.465 0.759", "H 1.317 1.092 0.189", "H 2.455 0.333 1.003", "H 2.093 -1.706 -2.843", "H -0.851 0.153 -1.494", "H -2.815 0.739 -1.136"], "the products' complex": ["O 2.295 -2.914 1.505", "Hf 1.574 -1.851 -0.021", "O -0.362 -2.468 0.235", "O 2.048 -0.037 0.858", "O 0.922 -0.683 -1.657", "Hf -1.809 1.710 0.278", "O -3.694 1.605 -0.463", "O -2.311 2.655 1.984", "O -1.608 -0.112 1.029", "Cl -1.314 3.953 -0.943", "O -1.096 0.846 -1.696", "O 2.770 -2.785 -1.388", "O 0.419 1.942 0.667", "H 2.766 -3.444 2.153", "H -0.534 -3.129 0.920", "H 2.424 -0.066 1.750", "H -3.922 1.108 -1.260", "H -2.569 3.578 2.107", "H -1.200 -0.961 0.747", "H 1.151 -0.945 -2.559", "H -0.263 0.223 -1.692", "H -0.984 1.459 -2.439", "H 3.343 -3.498 -1.073", "H 1.066 1.154 0.742", "H 0.887 2.660 0.214"]}, "run_times": ["search by a learned potential (OrbMol-v2) plus a model of solvation (25 atoms): 858 s on 32 vCPUs (AMD EPYC).", "convergence of saddles, with the descents to their ends, by B3LYP-D4 in C-PCM water, in PySCF, 4 runs (25 atoms): 899 to 1,483 s each on 16 vCPUs (AMD EPYC, Intel Xeon).", "relaxation of the lowest candidates by B3LYP-D4 in C-PCM water, in PySCF, 4 runs (25 atoms): 54 to 977 s each on 16 vCPUs (AMD EPYC, Intel Xeon).", "search by a learned potential (OrbMol-v2) plus a model of solvation, 5 runs (10 to 25 atoms): 110 to 1,319 s each on 16 vCPUs (AMD EPYC, Intel Xeon).", "vibrations by B3LYP-D4 in C-PCM water, in PySCF, 5 runs (25 atoms): 699 to 886 s each on 32 vCPUs (AMD EPYC, Intel Xeon).", "def2-TZVPD single points in PySCF, in four functionals in SMD water, and in ωB97M-V also in C-PCM and a vacuum, 5 runs (25 atoms): 685 to 868 s each on 8 vCPUs (AMD EPYC, Intel Xeon).", "relaxation of the lowest candidates by B3LYP-D4 in C-PCM water, in PySCF (15 atoms): 427 s on 8 vCPUs (AMD EPYC).", "vibrations by B3LYP-D4 in C-PCM water, in PySCF (15 atoms): 311 s on 16 vCPUs (AMD EPYC).", "relaxation of the lowest candidates by B3LYP-D4 in C-PCM water, in PySCF, 4 runs (2 to 10 atoms): 16 to 189 s each on 4 vCPUs (AMD EPYC).", "vibrations by B3LYP-D4 in C-PCM water, in PySCF, 4 runs (2 to 10 atoms): 7 to 174 s each on 4 vCPUs (AMD EPYC).", "search by a learned potential (OrbMol-v2) plus a model of solvation, 3 runs (2 to 9 atoms): 9 to 290 s each on 4 vCPUs (AMD EPYC).", "def2-TZVPD single points in PySCF, in four functionals in SMD water, and in ωB97M-V also in C-PCM and a vacuum, 5 runs (2 to 15 atoms): 9 to 422 s each on 4 vCPUs (AMD EPYC, Intel Xeon)."]}